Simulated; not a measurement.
{"formula": "Sr4Nb5O15", "space_group": "C2/m", "property": "orbital make-up of the electronic states", "method": {"name": "r²SCAN, with Löwdin's projections of the states", "program": "our DFT code", "known_error": "In our tests on 61 crystals, our DFT code and VASP agreed within 0.05 eV on a centre and 1 point on a share nine times in ten, but another choice of orbitals often changes a share by 10 to 60% of itself, and typically moves a centre by 0.1 eV, or by 0.3 for an early metal's d and 0.7 for a metal's p."}, "notes": ["Our DFT code projects the states on free atoms' orbitals, made orthogonal by Löwdin's method, and our own script averages over energy, so counts and shares are approximate.", "A shell's centre is the mean energy of the middle 80% of its filled states, over all its element's atoms, and its marks are the means around their 10% and 90% points. Its count includes its share of the bonds, so a formally empty shell has one too.", "What a shell has below the lowest energy that is counted, as in the 2s bands of N, O and F, is left out, so its count can be short.", "Energies are from the Fermi level, and states are counted down to −12 eV. A shell may have gaps between its marks, so its centre is a mean and needn't be a level. Weight in a distant band can pull a mark far out, and the centre too.", "Densities of states are of both spins, and are converged to about 5%, except beside narrow peaks and in dips. Those at the Fermi level are averaged over about 0.1 eV, so beside a steep edge they take in its tail.", "The rest of the states lies in shells that aren't named, such as most elements' outer s, or in no orbital, as between the atoms. Most metals' empty p shells aren't projected on, so their neighbours' counts and shares take in part of that weight.", "The empty d shell of Sr is projected on for the shares, and not for the counts.", "The d shell of Sr is wide enough to take in part of the neighbours' states, so its weight at the Fermi level can be too high."], "values": {"filled_shells": {"Nb 4d": {"electrons_per_atom": 2.8, "centre_eV": -5.97, "lower_mark_eV": -8.1, "upper_mark_eV": -0.4}, "O 2p": {"electrons_per_atom": 5.0, "centre_eV": -5.61, "lower_mark_eV": -7.7, "upper_mark_eV": -4.0}}, "states_at_the_fermi_level_per_eV_per_atom": 0.21, "mean_states_per_eV_per_atom_in_ranges_from_the_fermi_level": {"−1.5 to 0 eV": 0.083, "−0.3 to 0 eV": 0.19, "0 to 0.3 eV": 0.23, "0 to 1.5 eV": 0.33}, "shares_at_the_fermi_level_percent": {"Nb 4d": 84, "O 2p": 12, "Sr 4d": 2, "the rest": 2}, "states_at_the_fermi_level_per_eV_per_atom_of_its_element": {"Sr 4d": 0.031, "Nb 4d": 0.87, "O 2p": 0.041}}, "structure": {"cell": {"a": 16.985, "b": 5.665, "c": 6.941, "beta": 105.77}, "sites": [["Sr", "4i", 0.197, 0, 0.3015], ["Sr", "4i", 0.4023, 0, 0.1082], ["Nb", "2a", 0, 0, 0], ["Nb", "4i", 0.1984, 0, 0.7963], ["Nb", "4i", 0.4021, 0, 0.6005], ["O", "2d", 0, 0.5, 0.5], ["O", "4e", 0.25, 0.25, 0], ["O", "4i", 0.1024, 0, 0.9078], ["O", "4i", 0.3007, 0, 0.7038], ["O", "8j", 0.0514, 0.2561, 0.1923], ["O", "8j", 0.1549, 0.256, 0.601]], "relaxed_in": "r²SCAN", "starting_structure": "a calculated one from the Materials Project"}, "ground_state": {"method": "r²SCAN", "program": "our DFT code", "energy_above_hull_meV_per_atom": 1, "magnetic_order": "none"}, "notes_on_the_results": {"notes": ["Within 1.5 eV of the Fermi level the density of states, per eV and atom and averaged over about 0.1 eV, is highest (0.61) at the upper end of that range. Unaveraged, it is under 0.002, as in a gap or a very light band, from about −3.43 to −0.83 eV.", "The remaining notes are on the crystal's structure and ground state.", "The ground state's Fermi level lies about 0.8 eV above a gap of about 2.6 eV, with 3 electrons between them for every 24 atoms."]}, "run_times": {"this_property": ["Our DFT code, r²SCAN single point with density of states, 2 runs (24 atoms, 294 k-points, 1,440-point k-mesh for the density of states): 1.9 to 2.0 min each on 16 vCPUs (AMD EPYC).", "Of these, the runs added for the analysis of the shells (methods run: r²SCAN) used 30 vCPU-minutes.", "Of these, the runs added for the analysis of the Fermi level (methods run: r²SCAN) used 33 vCPU-minutes.", "A calculation may also rest on runs that weren't added for it."]}}